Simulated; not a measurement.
{"formula": "CdH2Cl2", "space_group": "C2/m", "property": "orbital make-up of the electronic states", "method": {"name": "r²SCAN+rVV10, with Löwdin's projections of the states", "program": "our DFT code", "known_error": "In our tests on 61 crystals, our DFT code and VASP agreed within 0.05 eV on a centre and 1 point on a share nine times in ten, but another choice of orbitals often changes a share by 10 to 60% of itself, and typically moves a centre by 0.1 eV, or by 0.3 for an early metal's d and 0.7 for a metal's p."}, "notes": ["Our DFT code projects the states on free atoms' orbitals, made orthogonal by Löwdin's method, and our own script averages over energy, so counts and shares are approximate.", "A shell's centre is the mean energy of the middle 80% of its filled states, over all its element's atoms, and its marks are the means around their 10% and 90% points. Its count includes its share of the bonds, so a formally empty shell has one too.", "In our tests against measurement (in arXiv:1505.05245 and arXiv:2007.11150), r²SCAN put the d states of Zn and Cd 1.6 to 3.2 eV too high.", "Energies are from the valence-band top, and states are counted down to −12 eV, or −17 for Cd 4d and Cl 3p. A shell may have gaps between its marks, so its centre is a mean and needn't be a level. Weight in a distant band can pull a mark far out, and the centre too.", "The shares of the highest filled and the lowest empty state are means over any states that are degenerate with them. Those within 0.3 eV can differ, since a flatter band nearby can outweigh that state.", "The remaining notes are on the crystal's structure and ground state.", "The gap in r²SCAN+rVV10 is typically 20 to 30% too narrow, by our tests."], "caution": "Some of these results are doubtful; see the notes after them.", "values": {"filled_shells": {"Cd 4d": {"electrons_per_atom": 10.0, "centre_eV": -6.26, "lower_mark_eV": -6.5, "upper_mark_eV": -5.7}, "H 1s": {"electrons_per_atom": 1.0, "centre_eV": -2.68, "lower_mark_eV": -3.1, "upper_mark_eV": -2.0}, "Cl 3p": {"electrons_per_atom": 5.6, "centre_eV": -1.24, "lower_mark_eV": -3.2, "upper_mark_eV": -0.1}}, "shares_within_0.3_eV_of_the_valence_band_top_percent": {"Cl 3p": 93, "Cd 4d": 6, "H 1s": 1}, "shares_within_0.3_eV_of_the_conduction_band_bottom_percent": {"Cl 3p": 22, "the rest": 78}, "shares_of_the_highest_filled_state_percent": {"Cl 3p": 92, "Cd 4d": 7}, "shares_of_the_lowest_empty_state_percent": {"Cl 3p": 20, "the rest": 79}}, "structure": {"cell": {"a": 6.625, "b": 3.827, "c": 8.081, "beta": 90.6}, "sites": [["Cd", "2a", 0, 0, 0], ["H", "4i", 0.0556, 0, 0.5068], ["Cl", "4i", 0.331, 0, 0.8217]], "relaxed_in": "r²SCAN+rVV10", "starting_structure": "a calculated one from the Alexandria database"}, "ground_state": {"method": "r²SCAN+rVV10", "program": "our DFT code", "energy_above_hull_meV_per_atom": 11, "magnetic_order": "none"}, "notes_on_the_results": {"notes": ["The rest of the states lies in shells that aren't named, such as most elements' outer s, or in no orbital, as between the atoms. At the conduction-band bottom it is so large that the named shells are a poor description. Most metals' empty p shells aren't projected on, so their neighbours' counts and shares take in part of that weight."]}, "run_times": {"this_property": ["Our DFT code, r²SCAN+rVV10 single point with density of states (5 atoms, 192 k-points, 2,023-point k-mesh for the density of states): 9 s on 16 vCPUs (Intel Xeon)."]}}